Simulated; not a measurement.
{"formula": "LaScNi17", "space_group": "R3m", "property": "magnetic ground state among collinear orders", "method": {"name": "r²SCAN", "program": "dft", "known_error": "On metals of V to Ni other than oxides and halides in our tests, it told rightly whether a magnet has a net moment or is an antiferromagnet in 82 of 96, made strong magnets' net moments 14% too large on average, and gave moments to 13 of 22 that have no magnetic order. Its competing phases and elements may have used any of our builds. Put on one zero, their energies agreed within 0.13 meV per atom in nine of ten, but about one magnetic run in fifty ended in another state."}, "notes": ["The moments are spins alone, and a site's is that within a sphere whose radius is about 0.4 of its atom's shortest bond.", "A label such as Ni1 counts that element's sites, in the structure's order.", "Moments that are too large can reverse the polarisation's sign, as they do in iron.", "In our tests r²SCAN made most magnetic metals' net moments too large, a few by over half. A weak moment can be several times too large, and even a large one may not be real."], "caution": "Some of these results are doubtful; see the notes after them.", "values": {"magnetic_order": "ferromagnetic", "kind_of_order_is_decided_in_this_method": true, "net_moment_μB_per_formula_unit": 8.86, "magnetisation_T": 0.44, "site_moments_μB": {"La": -0.11, "Sc": -0.14, "Ni1": 0.66, "Ni2": 0.62, "Ni3": 0.64, "Ni4": 0.57, "Ni5": 0.57, "Ni6": 0.64}, "spin_polarisation_at_fermi_level_percent": -70, "list_of_orders": [{"order": "parallel spins", "energy_meV_per_magnetic_atom": 0}, {"order": "no moments", "energy_meV_per_magnetic_atom": 51}]}, "structure": {"cell": {"a": 8.222, "c": 11.939}, "sites": [["La", "3a", 0, 0, 0.001], ["Sc", "3a", 0, 0, 0.3229], ["Ni", "3a", 0, 0, 0.5561], ["Ni", "3a", 0, 0, 0.7534], ["Ni", "9b", 0.1663, 0.8337, 0.4899], ["Ni", "9b", 0.1683, 0.8317, 0.8376], ["Ni", "9b", 0.1697, 0.8303, 0.1454], ["Ni", "18c", 0.0431, 0.3735, 0.3235]], "relaxed_in": "r²SCAN", "starting_structure": "a calculated one from the Alexandria database"}, "ground_state": {"method": "r²SCAN", "program": "dft", "energy_above_hull_meV_per_atom": 38}, "notes_on_the_results": {"notes": ["By their coarse meshes of k-points, the list's energies can be several meV off.", "The polarisation is averaged over about 0.1 eV, and is negative since it favours the minority spin.", "This is the lowest state found from 12 collinear starts. The list's distances and energies, per Ni, are from rougher runs with fewer k-points, on the structure relaxed from parallel spins. With the two compared states relaxed and with the full k-points, the best other state lies 50 meV per Ni higher."]}}